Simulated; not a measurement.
{"formula": "K2Sn2S5", "space_group": "C2/c", "property": "relaxed structure and ground state", "method": {"name": "r²SCANh", "program": "dft", "in_general": "The crystal is relaxed with density functional theory in a plane-wave PAW code, using r²SCANh, a hybrid of r²SCAN with a tenth of exact exchange, with spin. DFT starts from a learned potential's guess (PET-MAD or PET-OMat) where that lies near the starting structure, and from the starting structure too where the guess goes far. A few collinear magnetic orders are tried wherever a moment survives, and the relaxation keeps the starting symmetry unless such an order lowers it. All this is at 0 K, for perfectly ordered crystals, without zero-point energy, spin–orbit coupling, a Hubbard U or long-range dispersion forces. Here r²SCAN relaxes each crystal first and searches its magnetic orders. r²SCANh then relaxes it again on a coarser k-mesh, and its energy is corrected to the usual mesh by the change that r²SCAN shows between the two. That leaves an error of about 2 meV per atom in an insulator, and up to 20 in a metal. Where both functionals give a crystal no moments and a gap of over 0.15 eV, and r²SCAN shows that the coarser mesh displaces its structure, that is corrected in the same way."}, "values": {"volume_Å3_per_atom": 26.73, "density_g_per_cm3": 3.28, "formation_energy_eV_per_atom": -0.922, "band_gap_eV": 2.46, "least_direct_gap_eV": 2.71, "magnetic_order": "none"}, "structure": {"cell": {"a": 11.125, "b": 7.833, "c": 11.635, "beta": 108.36}, "sites": [["K", "8f", 0.2195, 0.167, 0.3171], ["Sn", "8f", 0.0941, 0.3446, 0.9422], ["S", "4e", 0, 0.8147, 0.25], ["S", "8f", 0.017, 0.3668, 0.116], ["S", "8f", 0.1968, 0.052, 0.0377]], "relaxed_in": "r²SCANh", "starting_structure": "a calculated one from the Materials Project", "before_relaxation": {"space_group": "C2/c", "cell": {"a": 11.124, "b": 7.84, "c": 11.684, "beta": 108.38}, "sites": [["K", "8f", 0.2193, 0.165, 0.3168], ["Sn", "8f", 0.0939, 0.3439, 0.9422], ["S", "4e", 0, 0.8164, 0.25], ["S", "8f", 0.0191, 0.3687, 0.1175], ["S", "8f", 0.1964, 0.0512, 0.0379]]}}, "notes_on_the_results": {"notes": ["Relaxed K₂Sn₂S₅: space group C2/c, 18 atoms in the primitive cell, 26.73 Å³ per atom, 3.28 g/cm³", "Neighbours: K has 8 S at 3.11 to 3.65 Å [1 more S at 3.98 Å]. Sn has 5 S at 2.41 to 2.64 Å [SnS₅ trigonal bipyramid]. S1 has 2 Sn at 2.49 Å (120° apart) and 4 K (2 at 3.60 and 2 at 3.64 Å). S2 has 2 Sn at 2.44 and 2.56 Å (96° apart) and 3 K (1 at 3.11, 1 at 3.36 and 1 at 3.65 Å). S3 has 2 Sn at 2.41 and 2.64 Å (91° apart) and 3 K (1 at 3.16, 1 at 3.31 and 1 at 3.44 Å). The shortest Sn–Sn distance is 3.62 Å and K–Sn 3.86 Å.", "Formation energy: −0.922 eV per atom, from bcc K (space group Im-3m), grey Sn (space group Fd-3m) and orthorhombic S₈ (space group Fddd).", "Magnetism: no moments.", "r²SCAN had relaxed the crystal to 26.86 Å³ per atom.", "Band gap (r²SCANh): 2.46 eV, indirect, from the zone-boundary point k = (1, 0, 0) to Γ. The least direct gap is 2.71 eV, at Γ. On this structure r²SCAN's gap is 1.91 eV, and its least direct gap is 2.15 eV. Here k is in the reciprocal axes of the conventional cell."]}, "run_times": {"this_calculation": ["r²SCAN single point, 2 runs (18 atoms): 7 s (15 k-points) and 17 s (24 k-points, spin-polarised) on 4 vCPUs (AMD EPYC).", "r²SCAN single point, 2 runs (18 atoms, 96 k-points): 6 to 8 s each on 16 vCPUs (AMD EPYC).", "r²SCAN relaxation (18 atoms, 24 k-points, 5 steps): 7 s on 16 vCPUs (AMD EPYC).", "r²SCANh relaxation (18 atoms, 15 k-points, 6 steps): 79 s on 16 vCPUs (Intel Xeon).", "r²SCAN single point with band energies (18 atoms, 24 k-points, bands at 51 k-points): 8 s on 16 vCPUs (AMD EPYC).", "r²SCAN single point with band energies (18 atoms, 24 k-points, bands at 10 k-points): 9 s on 4 vCPUs (AMD EPYC).", "r²SCANh single point with band energies (18 atoms, 24 k-points, bands at 1 k-point): 18 s on 32 vCPUs (AMD EPYC).", "Together these used 41 vCPU-minutes."]}}